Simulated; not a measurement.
{"property": "binding energies and charge levels of a defect pair", "host": "α-Al₂O₃", "formula": "Al2O3", "space_group": "R-3c", "defect": "C on a site of Al next to Ga on a site of Al", "symbol": "C_Al–Ga_Al", "method": "The defects' values and the gaps are calculated by DFT, and not measured. The main ones are the hybrid HSE06's, with PBE0's and r²SCAN's beside them where those were obtained. The program is the DFT code (and for some runs version 0.2.0), a plane-wave PAW code, at 420 eV, with one mean-value k-point in each supercell. In every functional the cell is held at r²SCAN's lattice, and the host's sites and the distances between them are r²SCAN's. At each charge r²SCAN relaxed many starts in the small cell (sites, bonds made or broken, spins and random moves), and the best of those in the main cell. HSE06 then relaxed the best few at the charges that might be stable, with further starts where a carrier might settle on one atom. PBE0, whose gap is wider, relaxed HSE06's lowest states again. Charged cells have Kumagai and Oba's correction (Phys. Rev. B 89, 195205), by our own code, with the static permittivity. Band edges are the perfect crystal's in the same functional, a hybrid's from a coarse mesh plus r²SCAN's change to a fine one, and they aren't shifted to the measured gap. As a check of the size, r²SCAN's lowest structures were relaxed again in the large cell. There is no spin–orbit coupling, dispersion term or vibrational energy. Each run's spin is collinear and fixed. Open shells with no net spin were tried only on dangling bonds in a covalent crystal, or where some moments had turned over by themselves. Holes on separate anions were mostly tried only with parallel spins, so their net spin is undecided.", "known_error": "Against 60 measured levels of pairs, most of them in Si and none a deep one in an oxide, this method's HSE06 missed by 0.09 eV on average and by at most 0.42, so close levels or spins may be in the wrong order, and 14 of the 60 came out metastable or at or beyond a band's edge. Against 18 measured binding energies HSE06 missed by 0.21 eV on average and by at most 0.74, nearly always binding too strongly. Other functionals' values weren't checked against measurements. Levels in wide-gap oxides and nitrides are probably less sure, since they move with the share of exact exchange. The large cell moved about 95% of r²SCAN's levels and bindings by 0.09 eV or less, though it tends to move a layered host's further. Searching 61 defects again, with three times the random moves, found a lower state in HSE06 for 5 of them, by 0.2 to 0.5 eV, and at 7 of 183 stable charges.", "definitions": "The two parts are nearest neighbours of their kinds of site, except where an atom has left its site and joins them, and an interstitial lies beside its partner or on an atom beside it. A binding energy is the separate parts' energy less the pair's, so it's positive where they attract. At a fixed charge the parts share it in the cheapest way that their counted states allow, which may leave a hole (h⁺) or an electron (e⁻) to the crystal. At a given Fermi level each has its own stable charge, and electrons come and go at that level. A neutral defect is the lowest of its neutral state and its charged ones with their carriers given to the crystal, at the band's edge or self-trapped. Each charge has the lowest sites, shape and spin that were found for it, so a level may join states on unlike sites. Levels are thermodynamic. Stable charges, structures and unlabelled values are HSE06's. A level at or just beyond an edge is of a localised state, and may lie inside the real gap, above all where HSE06's is too narrow. Another functional's values are for the same charges, from its own valence band, and may lie outside its own gap. They're left out where no such state was obtained in it, or its lowest isn't counted. A state isn't counted if a carrier has over 30% of its weight spread on the far half of the atoms, so shallow, hydrogen-like levels are missing, and such a donor or acceptor shows as charged across the gap. Nor is one in which the host breaks down at an extreme charge, by joining its anions with more holes than the parts bring or by further atoms leaving their sites, though most that have a milder charge's shape do count, as do most pairs with v_O at +2. Such states weren't searched in full. A state's energy is its cell's less the perfect cell's, with its electrons exchanged at the valence band's top and no reservoir for its atoms. Its nearest atoms are in Å from its middle. An atom's moment is the spin in its share of the cell, which can be a neighbour's dangling bond's. A small v is a vacancy.", "notes_with_values_in_HSE06_unless_they_name_another_method": ["Some of these results are doubtful; see the notes after them."], "band_gap_eV": {"HSE06": 8.11, "PBE0": 8.86, "r2SCAN": 7.14}, "binding_energies": {"at_fixed_charge": [{"reaction": "C_Al(+3) + Ga_Al(0) → C_Al–Ga_Al(+3)", "binding_eV": {"HSE06": 0.22, "PBE0": 0.21, "r2SCAN": 0.17, "r2SCAN_in_the_large_cell": 0.15}}, {"reaction": "C_Al(+2) + Ga_Al(0) → C_Al–Ga_Al(+2)", "binding_eV": {"HSE06": 0.23, "PBE0": 0.23, "r2SCAN": 0.21, "r2SCAN_in_the_large_cell": 0.18}}, {"reaction": "C_Al(+1) + Ga_Al(0) → C_Al–Ga_Al(+1)", "binding_eV": {"HSE06": 0.17, "PBE0": 0.17, "r2SCAN": 0.17, "r2SCAN_in_the_large_cell": 0.18}}, {"reaction": "C_Al(-1) + Ga_Al(0) → C_Al–Ga_Al(-1)", "binding_eV": {"HSE06": 0.41, "PBE0": 0.41, "r2SCAN": 0.41, "r2SCAN_in_the_large_cell": 0.42}}, {"reaction": "C_Al(-3) + Ga_Al(-1) → C_Al–Ga_Al(-4)", "binding_eV": {"HSE06": 2.31, "PBE0": 2.31, "r2SCAN": 2.24, "r2SCAN_in_the_large_cell": 2.39}}, {"reaction": "C_Al(-3) + Ga_Al(-2) → C_Al–Ga_Al(-5)", "doubt": "Undecided, since in HSE06 it would move by +1.3 eV with the rearranged states that aren't counted.", "binding_eV": {"HSE06": 1.59, "PBE0": 1.58, "r2SCAN": 1.48, "r2SCAN_in_the_large_cell": 1.56}}], "by_fermi_level_in_HSE06": [{"fermi_level": "the valence band's top", "reaction": "C_Al(+3) + Ga_Al(+1) + e⁻ → C_Al–Ga_Al(+3)", "binding_eV": {"HSE06": 0.05}}, {"fermi_level": "mid-gap", "reaction": "C_Al(+1) + Ga_Al(0) → C_Al–Ga_Al(+1)", "binding_eV": {"HSE06": 0.17}}, {"fermi_level": "the conduction band's bottom", "reaction": "C_Al(-3) + Ga_Al(-2) → C_Al–Ga_Al(-5)", "doubt": "Undecided, since in HSE06 it would move by +1.3 eV with the rearranged states that aren't counted.", "binding_eV": {"HSE06": 1.59}}], "between_neutral_defects_in_HSE06": {"binding_eV": {"HSE06": 0.15}, "with_their_carriers_in_the_crystal": []}}, "stable_charges_in_HSE06": [3, 2, 1, -1, -4, -5], "charge_transition_levels": [{"transition": "(+3/+2)", "above_valence_band_eV": {"HSE06": 0.24, "PBE0": 0.62, "r2SCAN": -0.37, "r2SCAN_in_the_large_cell": -0.37}, "below_conduction_band_in_HSE06_eV": 7.86}, {"transition": "(+2/+1)", "above_valence_band_eV": {"HSE06": 0.65, "PBE0": 1.03, "r2SCAN": 0.04, "r2SCAN_in_the_large_cell": 0.03}, "below_conduction_band_in_HSE06_eV": 7.45}, {"transition": "(+1/-1)", "above_valence_band_eV": {"HSE06": 4.77, "PBE0": 5.16, "r2SCAN": 3.92, "r2SCAN_in_the_large_cell": 3.91}, "below_conduction_band_in_HSE06_eV": 3.33}, {"transition": "(-1/-4)", "above_valence_band_eV": {"HSE06": 6.02, "PBE0": 6.41, "r2SCAN": 5.19, "r2SCAN_in_the_large_cell": 5.14}, "below_conduction_band_in_HSE06_eV": 2.08}, {"transition": "(-4/-5)", "above_valence_band_eV": {"HSE06": 7.91, "PBE0": 8.3, "r2SCAN": 7.23, "r2SCAN_in_the_large_cell": 7.29}, "below_conduction_band_in_HSE06_eV": 0.19}], "levels_of_metastable_charges_between": [{"transition": "(+1/0)", "above_valence_band_eV": {"HSE06": 4.78, "PBE0": 5.16, "r2SCAN": 3.82, "r2SCAN_in_the_large_cell": 3.8}, "below_conduction_band_in_HSE06_eV": 3.33}, {"transition": "(0/-1)", "above_valence_band_eV": {"HSE06": 4.77, "PBE0": 5.16, "r2SCAN": 4.02, "r2SCAN_in_the_large_cell": 4.01}, "below_conduction_band_in_HSE06_eV": 3.34}, {"transition": "(-1/-2)", "above_valence_band_eV": {"HSE06": 6.39, "r2SCAN": 5.44}, "below_conduction_band_in_HSE06_eV": 1.71}, {"transition": "(-2/-3)", "above_valence_band_eV": {"HSE06": 5.83, "r2SCAN": 5.02}, "below_conduction_band_in_HSE06_eV": 2.27}, {"transition": "(-3/-4)", "above_valence_band_eV": {"HSE06": 5.84, "r2SCAN": 5.12}, "below_conduction_band_in_HSE06_eV": 2.26}], "parts_alone": {"C_Al": {"stable_charges_in_HSE06": [3, 2, 1, 0, -1, -3], "charge_transition_levels": [{"transition": "(+3/+2)", "above_valence_band_eV": {"HSE06": 0.26, "PBE0": 0.63, "r2SCAN": -0.33, "r2SCAN_in_the_large_cell": -0.34}, "below_conduction_band_in_HSE06_eV": 7.85}, {"transition": "(+2/+1)", "above_valence_band_eV": {"HSE06": 0.6, "PBE0": 0.98, "r2SCAN": 0.0, "r2SCAN_in_the_large_cell": 0.03}, "below_conduction_band_in_HSE06_eV": 7.51}, {"transition": "(+1/0)", "above_valence_band_eV": {"HSE06": 4.75, "PBE0": 5.13, "r2SCAN": 3.79, "r2SCAN_in_the_large_cell": 3.77}, "below_conduction_band_in_HSE06_eV": 3.36}, {"transition": "(0/-1)", "above_valence_band_eV": {"HSE06": 5.03, "PBE0": 5.42, "r2SCAN": 4.3, "r2SCAN_in_the_large_cell": 4.29}, "below_conduction_band_in_HSE06_eV": 3.08}, {"transition": "(-1/-3)", "above_valence_band_eV": {"HSE06": 6.09, "PBE0": 6.47, "r2SCAN": 5.21, "r2SCAN_in_the_large_cell": 5.21}, "below_conduction_band_in_HSE06_eV": 2.02}], "levels_of_metastable_charges_between": [{"transition": "(-1/-2)", "above_valence_band_eV": {"HSE06": 6.22, "PBE0": 6.6, "r2SCAN": 5.25, "r2SCAN_in_the_large_cell": 5.25}, "below_conduction_band_in_HSE06_eV": 1.89}, {"transition": "(-2/-3)", "above_valence_band_eV": {"HSE06": 5.96, "PBE0": 6.34, "r2SCAN": 5.16, "r2SCAN_in_the_large_cell": 5.16}, "below_conduction_band_in_HSE06_eV": 2.15}]}, "Ga_Al": {"stable_charges_in_HSE06": [1, 0, -2], "charge_transition_levels": [{"transition": "(+1/0)", "above_valence_band_eV": {"HSE06": 0.16, "PBE0": 0.54}, "below_conduction_band_in_HSE06_eV": 7.94}, {"transition": "(0/-2)", "above_valence_band_eV": {"HSE06": 7.5, "PBE0": 7.88, "r2SCAN": 6.73, "r2SCAN_in_the_large_cell": 6.73}, "below_conduction_band_in_HSE06_eV": 0.61}], "levels_of_metastable_charges_between": [{"transition": "(0/-1)", "above_valence_band_eV": {"HSE06": 7.8, "PBE0": 8.19, "r2SCAN": 6.99, "r2SCAN_in_the_large_cell": 6.99}, "below_conduction_band_in_HSE06_eV": 0.31}, {"transition": "(-1/-2)", "above_valence_band_eV": {"HSE06": 7.19, "PBE0": 7.57, "r2SCAN": 6.47, "r2SCAN_in_the_large_cell": 6.46}, "below_conduction_band_in_HSE06_eV": 0.91}]}}, "states": [{"method": "HSE06", "charge": 4, "stable_for_fermi_levels_eV": null, "net_spin_μB": 3, "structure": "One Ga lies on a 6-fold site of Al, with 5 O at 1.82 to 2.09 Å. One C lies 0.74 Å from a 6-fold site of Al, with 3 O at 1.28 to 1.29 Å. Those two atoms are 3.26 Å apart. Its largest moments, in μB, are 0.74 on O, 0.74 on O, 0.72 on O, 0.23 on O, 0.21 on O and 0.20 on O.", "energy_eV": {"HSE06": -2951.387}, "of_which_Kumagai_Oba_correction_eV": 2.47}, {"method": "HSE06", "charge": 3, "stable_for_fermi_levels_eV": [0.0, 0.24], "net_spin_μB": 2, "structure": "One C lies 0.82 Å from a 6-fold site of Al, with 3 O at 1.28 to 1.30 Å. One Ga lies on a 6-fold site of Al, with 6 O at 1.84 to 2.33 Å. Those two atoms are 3.09 Å apart. Its largest moments, in μB, are 0.77 on O, 0.71 on O and 0.23 on O.", "energy_eV": {"HSE06": -2951.61}, "of_which_Kumagai_Oba_correction_eV": 1.383, "nearest_atoms": ["C -0.04 -1.36 0.73", "Ga 0.04 1.36 -0.73", "O -0.70 -0.26 0.77", "O 1.25 -1.36 0.75", "O -0.68 -2.49 0.67", "O 0.69 -0.13 -1.57", "O 0.93 2.85 -1.44", "O -1.73 1.47 -1.39", "O 1.40 1.40 0.77", "O -0.78 2.58 0.79", "O -1.65 -1.41 -1.62", "O 0.82 -2.74 -1.65", "O 1.43 -4.06 -3.53"], "next_state_found": {"method": "HSE06", "higher_by_eV": {"HSE06": 0.08}, "net_spin_μB": 2, "structure": "One Ga lies on a 6-fold site of Al, with 5 O at 1.82 to 2.09 Å. One C lies 0.79 Å from a 6-fold site of Al, with 3 O at 1.29 Å. Those two atoms are 3.25 Å apart. Its largest moments, in μB, are 0.77 on O and 0.73 on O."}}, {"method": "HSE06", "charge": 2, "stable_for_fermi_levels_eV": [0.24, 0.65], "net_spin_μB": 1, "structure": "One C lies 0.86 Å from a 6-fold site of Al, with 3 O at 1.28 to 1.30 Å. One Ga lies on a 6-fold site of Al, with 6 O at 1.81 to 2.35 Å. Those two atoms are 3.10 Å apart. Its largest moments, in μB, are 0.76 on O.", "energy_eV": {"HSE06": -2951.365}, "of_which_Kumagai_Oba_correction_eV": 0.612, "nearest_atoms": ["C 0.03 -1.36 0.75", "Ga -0.03 1.36 -0.75", "O 0.67 -0.25 0.81", "O 0.66 -2.48 0.73", "O -1.27 -1.36 0.75", "O -0.74 -0.10 -1.57", "O -0.93 2.84 -1.45", "O 1.74 1.47 -1.41", "O -1.41 1.40 0.77", "O 0.78 2.58 0.78", "O -0.82 -2.74 -1.62"], "next_state_found": {"method": "HSE06", "higher_by_eV": {"HSE06": 0.14}, "net_spin_μB": 1, "structure": "One C lies 0.86 Å from a 6-fold site of Al, with 3 O at 1.29 Å. One Ga lies on a 6-fold site of Al, with 6 O at 1.85 to 2.33 Å. Those two atoms are 3.15 Å apart. Its largest moments, in μB, are 0.74 on O."}}, {"method": "HSE06", "charge": 1, "stable_for_fermi_levels_eV": [0.65, 4.77], "net_spin_μB": 0, "structure": "One C lies 0.89 Å from a 6-fold site of Al, with 3 O at 1.28 to 1.29 Å. One Ga lies on a 6-fold site of Al, with 5 O at 1.80 to 2.10 Å. Those two atoms are 3.13 Å apart.", "energy_eV": {"HSE06": -2950.711}, "of_which_Kumagai_Oba_correction_eV": 0.159, "nearest_atoms": ["C 0.03 -1.36 0.76", "Ga -0.03 1.36 -0.76", "O 0.68 -0.25 0.81", "O -1.26 -1.37 0.78", "O 0.68 -2.48 0.78", "O -0.76 -0.07 -1.57", "O -0.94 2.85 -1.47", "O 1.73 1.47 -1.43", "O -1.42 1.40 0.76", "O 0.77 2.57 0.76"], "next_state_found": {"method": "HSE06", "higher_by_eV": {"HSE06": 0.16}, "net_spin_μB": 0, "structure": "One C lies 0.85 Å from a 6-fold site of Al, with 3 O at 1.29 Å. One Ga lies on a 6-fold site of Al, with 6 O at 1.87 to 2.05 Å. Those two atoms are 2.95 Å apart."}}, {"method": "HSE06", "charge": 0, "stable_for_fermi_levels_eV": null, "net_spin_μB": 1, "structure": "One C lies between the sites, with 3 O at 1.38 to 1.39 Å. One Ga lies on a 6-fold site of Al, with 6 O at 1.80 to 2.23 Å. A 6-fold site of Al is empty, 1.14 Å from the C and 2.71 Å from the Ga. Those two atoms are 3.17 Å apart. Its largest moments, in μB, are 0.65 on C.", "energy_eV": {"HSE06": -2945.936}, "of_which_Kumagai_Oba_correction_eV": 0}, {"method": "HSE06", "charge": -1, "stable_for_fermi_levels_eV": [4.77, 6.02], "net_spin_μB": 0, "structure": "One C lies between the sites, with 3 O at 1.46 Å and 1 Ga at 2.07 Å. One Ga lies 0.36 Å from a 6-fold site of Al, with 6 O at 1.93 to 2.25 Å and 1 C at 2.07 Å. A 6-fold site of Al is empty, 1.42 Å from the C and 3.49 Å from the Ga. Those two atoms are 2.07 Å apart.", "energy_eV": {"HSE06": -2941.169}, "of_which_Kumagai_Oba_correction_eV": 0.144, "nearest_atoms": ["C 0.00 0.00 -0.22", "Ga 0.00 0.00 1.85", "O -1.39 -0.07 -0.66", "O 0.76 -1.17 -0.66", "O 0.64 1.24 -0.66", "O 1.89 0.10 1.45", "O -1.03 1.58 1.45", "O -0.86 -1.68 1.45", "O -0.78 1.33 -3.09", "O -0.76 -1.34 -3.09", "O 1.54 0.01 -3.09", "O 0.75 1.29 3.54", "O -1.49 0.00 3.54", "O 0.74 -1.29 3.54", "Al 0.00 0.00 -4.11"], "next_state_found": {"method": "HSE06", "higher_by_eV": {"HSE06": 0.25}, "net_spin_μB": 0, "structure": "One C lies between the sites, with 3 O at 1.47 to 1.48 Å and 1 Al at 2.09 Å. One Ga lies on a 6-fold site of Al, with 6 O at 1.79 to 2.19 Å. A 6-fold site of Al is empty, 1.45 Å from the C and 2.66 Å from the Ga. Those two atoms are 3.29 Å apart."}}, {"method": "HSE06", "charge": -2, "stable_for_fermi_levels_eV": null, "net_spin_μB": 1, "structure": "One O lies 0.74 Å from a 6-fold site of Al, with 1 C at 1.16 Å, 6 O at 2.32 to 2.83 Å, 4 Al at 2.38 to 2.91 Å and 1 Ga at 2.89 Å. One C lies on a 4-fold site of O, with 1 O at 1.16 Å, 1 Al at 1.94 Å and 1 Ga at 2.08 Å. One Ga lies on a 6-fold site of Al, with 5 O at 1.87 to 2.14 Å and 1 C at 2.08 Å. Its largest moments, in μB, are 0.34 on C and 0.33 on O.", "energy_eV": {"HSE06": -2934.774}, "of_which_Kumagai_Oba_correction_eV": 0.706}, {"method": "HSE06", "charge": -3, "stable_for_fermi_levels_eV": null, "net_spin_μB": 0, "structure": "One C lies 0.34 Å from a 4-fold site of O, with 1 O at 1.22 Å, 1 Al at 1.87 Å and 1 Ga at 1.93 Å. One Ga lies on a 6-fold site of Al, with 5 O at 1.87 to 2.27 Å and 1 C at 1.93 Å. A 6-fold site of Al is empty, 2.06 Å from the C and 3.61 Å from the Ga. Those two atoms are 1.93 Å apart. Of the host's other atoms, these have drawn apart: Al–O from 1.86 to 2.86 Å.", "energy_eV": {"HSE06": -2928.942}, "of_which_Kumagai_Oba_correction_eV": 1.547}, {"method": "HSE06", "charge": -4, "stable_for_fermi_levels_eV": [6.02, 7.91], "net_spin_μB": 1, "structure": "One O lies between the sites, with 1 C at 1.33 Å and 1 Al at 1.71 Å. One Ga lies between the sites, with 1 C at 1.92 Å and 5 O at 1.93 to 2.10 Å. One C lies on a 4-fold site of O, with 1 O at 1.33 Å, 1 Ga at 1.92 Å and 2 Al at 1.94 to 2.00 Å. A 6-fold site of Al is empty, 4.12 Å from the O, 1.86 Å from the Ga and 3.42 Å from the C. A 6-fold site of Al is empty, 2.15 Å from the O, 1.99 Å from the Ga and 1.70 Å from the C. The two empty sites are 3.85 Å apart. Its largest moments, in μB, are 0.56 on C and 0.19 on O.", "energy_eV": {"HSE06": -2923.101}, "of_which_Kumagai_Oba_correction_eV": 2.594, "nearest_atoms": ["O 1.28 -0.70 1.07", "Ga -0.44 0.52 -0.60", "C 0.05 -0.89 0.61", "Al 2.25 -0.75 -0.35", "O -1.19 2.05 -1.50", "Al -0.61 -2.15 1.93", "Al -0.45 -2.27 -0.75", "O -1.48 -0.94 -1.57", "O 0.57 2.00 0.45", "O 1.37 0.44 -1.54", "O -2.26 0.66 0.45", "O 0.31 -0.80 -3.89", "O 0.34 1.86 -3.89", "O -1.99 0.55 -3.89", "O -1.22 1.87 2.84", "O -1.26 -0.82 2.91", "O 1.12 0.66 2.97", "O 2.91 0.82 0.46", "O 2.99 -2.29 0.50", "O 1.16 -2.41 2.76", "Al -0.44 0.54 -4.90", "Al -0.47 0.54 3.87", "Al 1.89 -0.85 3.49", "O -2.06 -2.31 0.56"], "next_state_found": {"method": "HSE06", "higher_by_eV": {"HSE06": 0.57}, "net_spin_μB": 1, "structure": "One O lies 0.82 Å from a 6-fold site of Al, with 1 C at 1.33 Å, 1 Ga at 1.80 Å, 6 O at 2.28 to 2.81 Å and 4 Al at 2.56 to 2.87 Å. One Ga lies between the sites, with 4 O at 1.80 to 1.87 Å. One C lies on a 4-fold site of O, with 1 O at 1.33 Å and 3 Al at 1.92 to 2.01 Å. A 6-fold site of Al is empty, 3.23 Å from the O, 1.48 Å from the Ga and 3.61 Å from the C. Its largest moments, in μB, are 0.47 on C and 0.27 on O."}}, {"method": "HSE06", "charge": -5, "stable_for_fermi_levels_eV": [7.91, 8.11], "net_spin_μB": 0, "structure": "One O lies between the sites, with 1 C at 1.46 Å, 2 Al at 1.76 to 1.83 Å and 1 O at 2.01 Å. One Ga lies on a 6-fold site of Al, with 1 C at 1.88 Å and 6 O at 1.94 to 2.31 Å. One C lies on a 4-fold site of O, with 1 O at 1.46 Å, 1 Ga at 1.88 Å and 3 Al at 1.88 to 2.13 Å. A 6-fold site of Al is empty, 4.67 Å from the O, 3.41 Å from the Ga and 3.24 Å from the C.", "energy_eV": {"HSE06": -2915.187}, "of_which_Kumagai_Oba_correction_eV": 3.991, "nearest_atoms": ["O 0.79 -0.16 -1.80", "Ga 0.77 1.03 0.18", "C -0.04 -0.47 -0.63", "Al 0.76 -1.91 -1.98", "Al 0.82 0.73 -3.40", "Al -1.70 -0.38 -1.50", "O -0.57 1.23 1.57", "O -0.14 2.47 -0.79", "Al 0.80 -1.68 0.67", "O 1.68 2.30 1.43", "O 2.12 -0.52 -3.27", "O -3.34 -0.26 1.35", "O -0.76 -2.09 1.38", "O 2.63 1.10 -0.76", "O -2.29 -1.74 3.72", "O 1.62 -0.33 1.60", "O -2.28 0.94 3.75", "O 0.02 -0.43 3.75", "O -0.97 0.92 -2.98", "Al 3.17 -0.45 -1.72", "Al -1.51 -0.40 4.73", "O 2.34 -1.83 -0.80", "O -0.85 -1.72 -2.95", "Al -3.70 0.88 2.72"], "next_state_found": {"method": "HSE06", "higher_by_eV": {"HSE06": 0.48}, "net_spin_μB": 0, "structure": "One O lies between the sites, with 1 C at 1.51 Å, 2 Al at 1.78 to 1.80 Å and 2 O at 2.17 to 2.33 Å. One C lies 0.31 Å from a 4-fold site of O, with 1 O at 1.51 Å, 3 Al at 1.88 to 2.16 Å and 1 Ga at 1.90 Å. One Ga lies on a 6-fold site of Al, with 1 C at 1.90 Å and 5 O at 1.95 to 2.18 Å. A 6-fold site of Al is empty, 2.38 Å from the O, 3.67 Å from the C and 5.10 Å from the Ga."}}, {"method": "HSE06", "charge": -6, "stable_for_fermi_levels_eV": null, "net_spin_μB": 1, "structure": "One O lies between the sites, with 1 C at 1.54 Å, 3 Al at 1.87 to 1.93 Å and 3 O at 2.11 to 2.42 Å. One C lies 0.35 Å from a 4-fold site of O, with 1 O at 1.54 Å, 3 Al at 1.89 to 2.03 Å and 1 Ga at 2.06 Å. One Ga lies 0.46 Å from a 6-fold site of Al, with 3 O at 1.90 to 2.04 Å and 1 C at 2.06 Å. A 6-fold site of Al is empty, 5.94 Å from the O, 4.88 Å from the C and 3.08 Å from the Ga. Its largest moments, in μB, are 0.40 on Ga, 0.12 on O and 0.10 on O.", "energy_eV": {"HSE06": -2905.835}, "of_which_Kumagai_Oba_correction_eV": 5.389}], "search": {"charges_tried": [-7, -6, -5, -4, -3, -2, -1, 0, 1, 2, 3, 4, 5], "r2SCAN_relaxations_in_the_small_cell": 856, "r2SCAN_relaxations_in_the_main_cell": 94, "HSE06_relaxations": 48}, "host_crystal": {"lattice": "relaxed in r²SCAN", "primitive_cell_Å": ["-4.7587 0.0000 0.0000", "2.3794 -4.1212 0.0000", "-2.3794 1.3737 4.3315"], "atoms_Å": ["Al -4.7587 0.0000 1.9243", "Al 0.0000 -2.7474 2.4072", "Al -2.3794 -1.3737 0.2415", "Al -2.3794 -1.3737 4.0901", "O -3.3008 0.0000 3.2487", "O -1.4579 -2.7474 1.0829", "O -3.1083 -2.8586 3.2487", "O -1.6504 0.1112 1.0829", "O -0.7289 -1.2626 3.2487", "O -4.0298 -1.4849 1.0829"], "static_permittivity_in_r2SCAN_xx_yy_zz": [9.3, 9.3, 11.3], "supercells": {"small": {"atoms": 80, "nearest_image_Å": 9.5}, "main": {"atoms": 190, "nearest_image_Å": 12.7, "matrix": [[-2, -3, -1], [0, 2, -1], [3, 0, -1]], "k_point": [0.23, -0.23, -0.25]}, "large": {"atoms": 380, "nearest_image_Å": 16.1}}}, "notes_on_the_results": {"notes_with_values_in_HSE06_unless_they_name_another_method": ["C_Al–Ga_Al(-1) has rearranged so that its parts' sites are 3.85 Å apart, against 2.65 Å for the nearest such sites, so its binding and levels aren't those of a plain pair on nearest sites. One on neighbouring sites was 0.25 eV higher.", "C_Al–Ga_Al(-4) has rearranged so that its parts' sites are 3.85 Å apart, against 2.65 Å for the nearest such sites, so its binding and levels aren't those of a plain pair on nearest sites. One on neighbouring sites was 1.30 eV higher.", "C_Al–Ga_Al(-4) has more of the host's atoms off their sites than at +1, so its further carriers may be held by the rearranged host as much as by the defect.", "C_Al–Ga_Al(-4) has a charge correction of 2.6 eV, so its energy is less sure.", "C_Al–Ga_Al(-4) fits a point charge poorly, so its correction may be off by 0.2 eV, by a rough estimate.", "C_Al–Ga_Al(-5) is metastable: in r²SCAN the same atoms are 1.28 eV lower as another defect, which isn't counted and wasn't itself searched. There: One O lies between the sites, with 1 C at 1.46 Å, 2 Al at 1.76 to 1.85 Å and 2 O at 2.27 to 2.29 Å. One Ga lies between the sites, with 1 C at 1.89 Å and 5 O at 2.00 to 2.12 Å. One C lies on a 4-fold site of O, with 1 O at 1.46 Å, 1 Ga at 1.89 Å and 3 Al at 1.92 to 2.06 Å. A 6-fold site of Al is empty, 4.39 Å from the O, 2.05 Å from the Ga and 3.45 Å from the C. A 6-fold site of Al is empty, 2.19 Å from the O, 1.80 Å from the Ga and 1.82 Å from the C. The two empty sites are 3.85 Å apart.", "C_Al–Ga_Al(-5) is metastable: in HSE06 the same atoms are 1.24 eV lower as another defect, which isn't counted and wasn't itself searched. There: One O lies between the sites, with 1 C at 1.44 Å, 2 Al at 1.75 to 1.85 Å and 1 O at 2.27 Å. One Ga lies between the sites, with 1 C at 1.89 Å and 5 O at 2.00 to 2.12 Å. One C lies on a 4-fold site of O, with 1 O at 1.44 Å, 1 Ga at 1.89 Å and 3 Al at 1.92 to 2.07 Å. A 6-fold site of Al is empty, 4.38 Å from the O, 2.05 Å from the Ga and 3.46 Å from the C. A 6-fold site of Al is empty, 2.20 Å from the O, 1.80 Å from the Ga and 1.81 Å from the C. The two empty sites are 3.85 Å apart.", "C_Al–Ga_Al(-5) has rearranged so that the C lies 0.22 Å from a site of O, so its binding and levels aren't those of a plain pair on nearest sites.", "C_Al–Ga_Al(-5) has more of the host's atoms off their sites than at +1, so its further carriers may be held by the rearranged host as much as by the defect.", "C_Al–Ga_Al(-5) has more electrons than such parts usually hold, near the conduction band, so some may be the host's own.", "C_Al–Ga_Al(-5) has a charge correction of 4.0 eV, so its energy is less sure.", "C_Al–Ga_Al(-5) fits a point charge poorly, so its correction may be off by 0.2 eV, by a rough estimate.", "C_Al–Ga_Al(-5) has a state in which atoms of the host have left their sites, which isn't counted, whether the host or a guest holds the further electrons. It would lie under the more positive charges for a Fermi level above 7.32 eV. The state that is given lies 0.60 eV above it.", "C_Al(-3) has another spin within 0.1 eV, so its spin is undecided.", "C_Al(-3) has more of the host's atoms off their sites than at +1, so its further carriers may be held by the rearranged host as much as by the defect.", "C_Al(-5) has a state in which atoms of the host have left their sites, which isn't counted, whether the host or a guest holds the further electrons. It would lie under the more positive charges for a Fermi level above 6.60 eV.", "C_Al(-4) has a state in which atoms of the host have left their sites, which isn't counted, whether the host or a guest holds the further electrons. It would lie under the more positive charges for a Fermi level above 6.11 eV.", "Ga_Al(-2) has more electrons than such parts usually hold, near the conduction band, so some may be the host's own."]}, "run_times": ["search of many r²SCAN relaxations, four at a time, in the small cell, 16 runs (80 atoms): 434 to 1,414 s each on 16 vCPUs (AMD EPYC, Intel Xeon).", "r²SCAN relaxation, in the main cell, 96 runs: 32 to 219 s each on 8 vCPUs (AMD EPYC, Intel Xeon).", "HSE06 band edges, in the primitive cell (10 atoms): 9 s on 32 vCPUs (AMD EPYC).", "r²SCAN band edges, in the primitive cell, 2 runs (10 atoms): 8 to 29 s each on 32 vCPUs (AMD EPYC).", "HSE06 relaxation, in the main cell, 49 runs: 5 to 26 s each on one H100.", "r²SCAN relaxation, in the large cell: 32 s on 32 vCPUs (AMD EPYC).", "r²SCAN relaxation, in the large cell, 7 runs: 5 to 11 s each on one H100.", "PBE0 relaxation, in the main cell, 8 runs: 5 to 12 s each on one H100.", "PBE0 band edges, in the primitive cell (10 atoms): 10 s on 32 vCPUs (AMD EPYC)."]}